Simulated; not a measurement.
{"step": "Hf(N(CH3)2)3(Cp)* → Hf(CH3NCH2)(N(CH3)2)2(Cp)* + H*", "abbreviations": {"Cp": "cyclopentadienyl, C5H5"}, "face": "HfN(100)", "about": "Part of a network of reactions for the thermal atomic layer deposition of HfN on itself. The slab was cut from the crystal at rev-vdW-DF2's lattice (a = 4.529 Å), and is 6.9 Å thick, with its lowest 50% of atoms held and Hf and N outermost. In rev-vdW-DF2 it had the lowest surface energy of 6 endings with the film's own formula, of 6 low-index faces that aren't polar, each in its smallest cell. In rev-vdW-DF2's tests of this slab with Cl, CO and an adatom, a finer k-mesh than the energies' moved an energy of adsorption by up to 0.02 eV (1.1%), a wider cell (where the site was the same) by 0.01 eV (0.6%), and more held layers by 0.07 eV (3.0%), where the percentages are of those energies' mean size. Its low work function can bring the program's warning of density in the vacuum, but 7.5 Å more vacuum moved the energies of NH₃, NH₂ and Br by at most 0.001 eV (0.1% of their binding). Vibrations are taken on a rigid slab, so by the reduced mass the stretch of a bond to one of its N, other than H's, can be a quarter or more too low.", "method": "Plane-wave PAW DFT in our DFT code. rev-vdW-DF2 made the structures and vibrations, from starts that learned potentials proposed, and r²SCAN+rVV10, optB88-vdW and RPBE are single points on those structures. optB88-vdW is close kin to rev-vdW-DF2, so their agreement shows little, and RPBE has no dispersion, so it binds large fragments too weakly. A star marks what is adsorbed. Each fragment is alone in its cell on a clean face, where a film that grows is crowded and rough. Energies are electronic, with no zero-point energy unless they say so. The slab is Hf60N60, with its lowest 60 atoms held, in a cell of 1.54 nm² by 27.5 Å, with a dipole correction. Its k-mesh is 2×2 shifted for structures and 3×3 shifted for energies, which are extrapolated from a Gaussian smearing of 0.2 eV. Each energy had a search for lower electronic states. rev-vdW-DF2's also tested for a magnet, and the other methods have spin only where it found one. Wavenumbers are with the slab held still, so by the reduced mass the stretch of a bond to one of its atoms is too low, by up to about half where that atom is much the lighter. Reactants and products are each at their lowest found, and apart, from runs that aren't among those timed here. For a metal complex that any cycle doses, a whole silane, H2, O2, O3 and N2O, that is only among the forms in which it lands from the gas. Free molecules and solids were relaxed in rev-vdW-DF2 too, in cells and meshes of their own, and each method has one cutoff for them and the slab. Atoms count as bonded within 1.22 times the sum of their covalent radii plus 0.1 Å, and hollows of different stacking aren't told apart.", "search": "The learned potential PET-MAD began 18 scans and 40 guesses with the bonds half made, and refined the lowest, which it also tried at 24 other places. Another learned potential climbed from 32 copies of the lowest tops. DFT tried 2 of the lowest paths, and a lower one may exist. Moves between sites and conformers are taken to be faster than the step. One calculator jumped between all these structures, which is the likely cause of any warning on its trajectory's energy.", "known_errors": ["Against 15 barriers of small molecules on Ru, Rh, Ir and NiAl, derived from measurements (three are those of functionals that match molecular beams, one of them RPBE), the mean absolute error was 0.41 eV (46% of the mean size) in rev-vdW-DF2, 0.50 (55%) in r²SCAN+rVV10, 0.35 (39%) in optB88-vdW and 0.16 (18%) in RPBE. On average rev-vdW-DF2 put the 7 from the gas 0.56 eV (77%) too low, the 5 splittings on the surface 0.29 eV (31%) too low and the 3 recombinations 0.28 eV (22%) too high. In rev-vdW-DF2, 29 differences between them of over 0.2 eV (0.87 on average) were 58% off, and 86% had the right sign. So rev-vdW-DF2 missed our pass mark (0.2 eV and 25%, with differences under 50% off and 85% right in sign). RPBE met it. Trends between faces are barely tested. No measured case had a halogen, a precursor or a large ligand, or was on Mo or a silicide.", "In all 26 whole reactions that were checked against tabulated enthalpies (of metal halides, carbonyls and RuO₄), all four methods put the way from the gaseous precursor to the film too far uphill, by a mean 1.6 to 1.9 eV a molecule (47% to 57% of the mean size). Their spread doesn't show this error, and how it's shared among the steps is unknown.", "A random 162 steps were searched again on PET-MAD alone, about three times as hard and from another seed. In rev-vdW-DF2 its top was over 0.1 eV lower (about 14% of a typical barrier) in 24, and that much higher in 11. Only 10 of the lower ones were converged saddles that lead to the products, and those were at most 0.5 eV lower.", "As a test of the program alone, VASP made r²SCAN+rVV10 single points on the same structures for 1099 steps of smaller fragments without spin. Its barriers differed from our DFT code's by a mean 0.004 eV (0.6% of their mean size), and by at most 0.03."], "outcome": "The top is a saddle that was converged on DFT's forces, with a negative curvature along its mode. DFT relaxations from its two sides gave the structures before and after it. Those could stop at 0.05 eV/Å, so either may be a shelf and no true minimum.", "top_above_the_reactants_eV": {"rev-vdW-DF2": 1.14, "r²SCAN+rVV10": 1.15, "optB88-vdW": 1.12, "RPBE": 1.21, "range": "0.09 eV, 8% of their mean size (0.03 eV without RPBE)"}, "top_above_the_free_molecule_eV": {"rev-vdW-DF2": -1.21, "r²SCAN+rVV10": -1.85, "optB88-vdW": -1.53, "RPBE": 2.06, "range": "3.91 eV, 235% of their mean size (0.64 eV without RPBE)", "signs": "differ, but only by RPBE's"}, "reaction_energy_eV": {"rev-vdW-DF2": -0.85, "r²SCAN+rVV10": -1.12, "optB88-vdW": -0.94, "RPBE": -1.12, "range": "0.27 eV, 27% of their mean size (0.27 eV without RPBE)", "signs": "agree"}, "rates": {"about": "By transition-state theory, at kT/h over the highest in free energy of the top and the two sides, with no tunnelling, diffusion or count of equivalent paths. Where two fragments meet, a constant is per site, and is to be multiplied by both coverages. The adsorbate's atoms vibrate harmonically on a rigid slab, with imaginary modes and those under 50 cm⁻¹ raised to that, which understates the entropy of what is loosely bound.", "°C": [200, 300, 400], "forward": {"rev-vdW-DF2_zero_point_change_to_the_top_eV": -0.2, "rev-vdW-DF2_prefactor_over_the_top_at_300_°C_per_s": "4.3e+12", "log10_rate_constant_per_s": {"rev-vdW-DF2": [2.6, 4.4, 5.7], "r²SCAN+rVV10": [2.5, 4.3, 5.6], "optB88-vdW": [2.8, 4.6, 5.8], "RPBE": [1.8, 3.8, 5.2], "range": [1.0, 0.8, 0.6], "range_without_RPBE": [0.3, 0.3, 0.2]}}, "backward": {"rev-vdW-DF2_zero_point_change_to_the_top_eV": 0.08, "rev-vdW-DF2_prefactor_over_the_top_at_300_°C_per_s": "3.2e+12", "log10_rate_constant_per_s": {"rev-vdW-DF2": [-9.4, -5.6, -2.9], "r²SCAN+rVV10": [-12.5, -8.1, -5.1], "optB88-vdW": [-10.2, -6.3, -3.5], "RPBE": [-13.1, -8.7, -5.5], "range": [3.7, 3.1, 2.6], "range_without_RPBE": [3.1, 2.5, 2.2]}}, "from_the_gas": {"about": "Of an ideal gas that is trapped at every collision, and then either leaves or takes this step, on 15 sites a nm².", "collisions_per_site_and_s_at_10_Pa": [4200.0, 3800.0, 3500.0], "log10_chance_per_collision": {"rev-vdW-DF2": [0.0, 0.0, -0.3], "r²SCAN+rVV10": [0.0, 0.0, 0.0], "optB88-vdW": [0.0, 0.0, 0.0], "RPBE": [-30.7, -27.0, -24.4], "range": [30.7, 27.0, 24.4], "range_without_RPBE": [0.0, 0.0, 0.3]}}}, "in_rev-vdW-DF2": {"apart": {"Hf(N(CH3)2)3(Cp)*": "Hf to 4 Hf and 1 N; N to 1 Hf (×3)", "Hf(CH3NCH2)(N(CH3)2)2(Cp)*": "Hf to 4 Hf and 1 N; C to 1 Hf (×2); N to 1 Hf (×2)", "H*": "H to 1 Hf"}, "along_the_path": {"before": {"eV_against_the_top_on_the_structures_mesh": -1.13, "parting_C7–H10_Å": 1.12, "bonded": "Hf to 4 Hf and 1 N; N to 1 Hf (×3)"}, "top": {"eV_against_the_top_on_the_structures_mesh": 0.0, "parting_C7–H10_Å": 1.75, "bonded": "Hf to 4 Hf and 1 N; N to 1 Hf (×3); H to 1 Hf"}, "after": {"eV_against_the_top_on_the_structures_mesh": -1.42, "parting_C7–H10_Å": 3.11, "bonded": "Hf to 4 Hf and 1 N; N to 1 Hf (×3); H to 1 Hf"}}, "at_the_top": {"bonds_to_the_slab_Å": {"Hf1–N(s)": [2.47], "Hf1–Hf(s)": [3.33, 3.47, 3.56, 3.78], "N6–Hf(s)": [2.27], "H10–Hf(s)": [2.07], "N15–Hf(s)": [2.28], "N24–Hf(s)": [2.29]}, "own_bonds_Å": {"Hf1–N6": 2.29, "C2–N6": 1.47, "Hf1–C7": 2.71, "N6–C7": 1.4, "Hf1–N15": 2.48, "C11–N15": 1.47, "N15–C16": 1.47, "Hf1–N24": 2.49, "C20–N24": 1.48, "N24–C25": 1.46, "Hf1–C29": 2.54, "Hf1–C31": 2.54, "C29–C31": 1.42, "Hf1–C33": 2.55, "C31–C33": 1.42, "Hf1–C35": 2.57, "C33–C35": 1.43, "Hf1–C37": 2.58, "C29–C37": 1.42, "C35–C37": 1.41}, "bader_charge_e": -1.15, "bader_charges_e": {"Hf1": 1.9, "C2": 0.31, "N6": -1.24, "C7": 0.24, "C11": 0.32, "N15": -1.17, "C16": 0.29, "C20": 0.31, "N24": -1.18, "C25": 0.34, "C29": -0.19, "C31": -0.14, "C33": -0.16, "C35": -0.15, "C37": -0.11}, "work_function_eV": {"clean": 2.87, "with_it": 2.83}, "d_band_centre_of_the_bonded_atoms_when_clean_eV": 1.44, "largest_move_of_a_slab_atom_Å": 0.23, "wavenumbers_cm-1": "987i 40 56 62 78 87 98 111 137 142 161 177 186 194 206 218 226 237 243 250 257 266 276 281 288 289 301 326 362 413 419 436 463 476 496 511 582 586 588 747 754 774 792 829 835 869 879 886 891 898 930 997 1002 1003 1013 1036 1046 1049 1054 1066 1070 1083 1085 1103 1108 1128 1134 1170 1177 1180 1186 1247 1343 1351 1358 1370 1376 1379 1381 1402 1405 1409 1420 1425 1429 1431 1434 1439 1446 1448 1453 1462 2630 2678 2844 2870 2884 2901 2903 2907 2910 2931 2959 2981 2989 3000 3018 3026 3139 3141 3162 3188 3202 3255", "structure_Å": "Hf1 0.00 0.00 2.68; C2 -2.24 2.62 2.72; H3 -3.27 2.82 2.37; H4 -1.56 3.41 2.37; H5 -2.26 2.66 3.83; N6 -1.82 1.31 2.22; C7 -2.69 0.32 2.69; H8 -2.67 -0.64 2.20; H9 -3.07 0.39 3.72; H10 -4.27 0.60 2.00; C11 2.94 1.64 2.74; H12 3.65 2.36 2.25; H13 3.08 1.82 3.82; H14 3.27 0.62 2.50; N15 1.56 1.88 2.28; C16 1.19 3.22 2.76; H17 1.98 3.96 2.49; H18 1.07 3.27 3.86; H19 0.25 3.54 2.31; C20 -1.97 -2.85 2.89; H21 -2.12 -3.91 2.63; H22 -2.87 -2.31 2.53; H23 -1.97 -2.77 4.00; N24 -0.72 -2.35 2.30; C25 0.27 -3.37 2.66; H26 0.08 -4.34 2.12; H27 1.29 -3.05 2.44; H28 0.20 -3.66 3.73; C29 1.38 -0.45 4.75; H30 2.41 -0.79 4.66; C31 0.23 -1.27 4.86; H32 0.22 -2.35 4.89; C33 -0.91 -0.44 5.01; H34 -1.92 -0.78 5.18; C35 -0.45 0.91 5.04; H36 -1.06 1.80 5.19; C37 0.95 0.89 4.91; H38 1.59 1.76 4.95; Hf(s) -1.61 1.09 -0.03; Hf(s) 1.49 1.83 0.01; Hf(s) -0.85 -2.07 0.02; Hf(s) 2.28 -1.28 -0.05; N(s) 0.31 -0.12 0.23; Hf(s) -4.73 0.29 0.01"}}, "notes": ["Whatever has over nine atoms other than H is in a wider cell than the rest. Each energy is taken against its own cell's clean slab.", "In RPBE the reactant lies above the free molecule at this structure, so that method's rates here mean little."], "run_times": ["a search for a fragment's poses with the learned potential PET-MAD (158 atoms): 2,225 s on 16 vCPUs (AMD EPYC).", "a search for a step's saddles with the learned potential PET-MAD (158 atoms): 2,822 s on 16 vCPUs (AMD EPYC).", "rev-vdW-DF2 search for a saddle and its ends in our DFT code, with the learned potential PET-MAD choosing the steps, 2 runs (158 atoms): 2,769 to 6,218 s each on 16 vCPUs (Intel Xeon).", "rev-vdW-DF2 relaxation of a slab in our DFT code (120 atoms): 125 s on 16 vCPUs (AMD EPYC).", "a run of our DFT code that needed more memory, 5 runs (120 to 158 atoms): 345 to 4,399 s each on 16 vCPUs (AMD EPYC, Intel Xeon).", "rev-vdW-DF2 single point on a slab in our DFT code, with a search for lower electronic states, 2 runs (120 to 158 atoms): 1,102 to 1,261 s each on 32 vCPUs (AMD EPYC, Intel Xeon).", "r²SCAN+rVV10 single point on a slab in our DFT code, with a search for lower electronic states, 2 runs (120 to 158 atoms): 994 to 1,171 s each on 16 vCPUs (Intel Xeon).", "optB88-vdW single point on a slab in our DFT code, with a search for lower electronic states, 2 runs (120 to 158 atoms): 323 to 1,668 s each on 16 vCPUs (Intel Xeon).", "RPBE single point on a slab in our DFT code, with a search for lower electronic states, 2 runs (120 to 158 atoms): 226 to 227 s each on 16 vCPUs (AMD EPYC, Intel Xeon).", "rev-vdW-DF2 single point on a slab in our DFT code, with a search for lower electronic states (120 atoms): 122 s on 16 vCPUs (AMD EPYC).", "searches for saddles and their ends with a learned potential, and not DFT (158 atoms): 23 s on one shared H100.", "rev-vdW-DF2 force constants of an adsorbate by finite differences in our DFT code, 4 runs (158 atoms): 1,544 to 4,834 s each on 32 vCPUs (AMD EPYC, Intel Xeon).", "rev-vdW-DF2 force constants of an adsorbate by finite differences in our DFT code, 3 runs (158 atoms): 4,785 to 11,547 s each on 16 vCPUs (Intel Xeon)."]}